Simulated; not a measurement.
{"formula": "RbCuBr3", "space_group": "I4/mmm", "property": "orbital make-up of the electronic states", "method": {"name": "r²SCAN+U+rVV10 (U = 3 eV on Cu), with Löwdin's projections of the states", "program": "our DFT code", "known_error": "In our tests on eleven compounds of Cr to Ni, VASP's U, which acts on other orbitals than our DFT code's, gave the d states 1 to 9 points more of the valence edge, in one made the lowest empty state another band's, and moved the d states' centre up by up to 0.4 eV and the anion's p down by up to 0.6 in the five where those were compared, while another choice of orbitals often changes a share by 10 to 60% of itself."}, "notes": ["Our DFT code projects the states on free atoms' orbitals, made orthogonal by Löwdin's method, and our own script averages over energy, so counts and shares are approximate.", "A shell's centre is the mean energy of the middle 80% of its filled states, over all its element's atoms, and its marks are the means around their 10% and 90% points. Its count includes its share of the bonds, so a formally empty shell has one too.", "Energies are from the Fermi level, and states are counted down to −12 eV, or −17 for Rb 4p and Br 4p. A shell may have gaps between its marks, so its centre is a mean and needn't be a level. Weight in a distant band can pull a mark far out, and the centre too.", "The U lowers the filled states of the shell that it acts on and raises the empty ones, so these figures depend on its size.", "Densities of states are of both spins, and are converged to about 5%, except beside narrow peaks and in dips. Those at the Fermi level are averaged over about 0.1 eV, so beside a steep edge they take in its tail.", "The empty d shell of Rb isn't projected on, though those of Ca, Sr and Ba are. So the other atoms' figures take in part of that weight, and can read up to about a fifth higher than they would beside one of those three.", "The rest of the states lies in shells that aren't named, such as most elements' outer s, or in no orbital, as between the atoms. Most metals' empty p shells aren't projected on, so their neighbours' counts and shares take in part of that weight.", "These states are calculated without spin–orbit coupling, which would split Br 4p and Rb 4p."], "caution": "The crystal's structure or ground state is in some doubt; see the notes after the results.", "values": {"filled_shells": {"Rb 4p": {"electrons_per_atom": 6.0, "centre_eV": -9.77, "lower_mark_eV": -9.8, "upper_mark_eV": -9.7}, "Cu 3d": {"electrons_per_atom": 9.6, "centre_eV": -3.19, "lower_mark_eV": -4.4, "upper_mark_eV": -1.6}, "Br 4p": {"electrons_per_atom": 5.5, "centre_eV": -2.12, "lower_mark_eV": -4.3, "upper_mark_eV": -0.8}}, "states_at_the_fermi_level_per_eV_per_atom": 0.082, "mean_states_per_eV_per_atom_in_ranges_from_the_fermi_level": {"−1.5 to 0 eV": 0.95, "−0.3 to 0 eV": 0.14, "0 to 0.3 eV": 0.17, "0 to 1.5 eV": 0.13}, "shares_at_the_fermi_level_percent": {"Br 4p": 64, "Cu 3d": 29, "the rest": 7}, "states_at_the_fermi_level_per_eV_per_atom_of_its_element": {"Cu 3d": 0.12, "Br 4p": 0.088}}, "structure": {"cell": {"a": 7.235, "c": 10.702}, "sites": [["Rb", "4d", 0, 0.5, 0.25], ["Cu", "2a", 0, 0, 0], ["Cu", "2b", 0, 0, 0.5], ["Br", "4e", 0, 0, 0.2193], ["Br", "8h", 0.2665, 0.2665, 0]], "relaxed_in": "r²SCAN+U+rVV10 (U = 3 eV on Cu)", "starting_structure": "a calculated one from the Open Quantum Materials Database"}, "ground_state": {"method": "r²SCAN+U+rVV10", "program": "our DFT code", "energy_above_hull_meV_per_atom": 0, "magnetic_order": "none"}, "notes_on_the_results": {"notes": ["Within 1.5 eV of the Fermi level the density of states, per eV and atom and averaged over about 0.1 eV, is highest (1.87) at −1.05 eV. It stays above half of that from −1.28 to −0.68 eV. Within 1.5 eV of the Fermi level it is lowest (0.000) at the upper end of that range.", "The remaining notes are on the crystal's structure and ground state.", "The crystal comes out as a metal with its U, which suits insulators: a U favours moments, and an order of charges or orbitals that would open a gap can be missed."]}, "run_times": {"this_property": ["Our DFT code, r²SCAN+U+rVV10 single point with density of states (10 atoms, 7×7×7 k-mesh, 12×12×12 k-mesh for the density of states): 58 s on 16 vCPUs (Intel Xeon)."]}}